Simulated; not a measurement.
{"formula": "Rb2Pt3NpS6", "space_group": "Fmmm", "property": "refractive index and optical absorption", "method": {"name": "r²SCAN+rVV10 by independent particles, moved to HSE06's gap, without excitons, local fields, phonons or spin–orbit coupling", "program": "dft", "known_error": "We have no test on magnets, and in our tests on 54 other crystals with direct gaps over 1.2 eV, it missed the refractive index measured below the gap by 3% on average."}, "notes": ["In a magnet one shift for all transitions is crude, and those within an ion's own shell, which colour many such crystals, are missing. With Np, spin–orbit coupling could lower the edge by anything from almost nothing to about 1.2 eV, and no value from this spectrum is corrected for that. If p, d or f levels of Pt and Np form a band edge, spin–orbit coupling mixes them, which can brighten a weak or forbidden transition, though not one that parity forbids. r²SCAN+rVV10 misplaces the f levels of Np, so the transitions from or to them are unreliable.", "Spin–orbit coupling, which is left out, splits a partly filled f shell, and may change the gap and this spectrum markedly.", "The onsets share the error of HSE06's gap. We have no test on such magnets, and in our tests on four magnetic dioxides of actinides HSE06 missed the measured gap by 0.3 eV on average.", "Coordinates of k are in the reciprocal axes of the conventional cell.", "The remaining notes are on the crystal's structure and ground state.", "A partly filled 5f shell has several states in r²SCAN, and a calculation can end in one that is up to 0.1 eV per atom above the lowest, with another gap and another ranking of the magnetic orders.", "The ground state's moments on neptunium are the spins alone, without the orbital moments that spin–orbit coupling brings. The real moments on neptunium, and their order, may be quite different, or they may vanish.", "r²SCAN puts the filled 5f levels of neptunium too high and the empty ones too low, so the real gap may be much wider than r²SCAN's.", "With spin–orbit coupling a gap in r²SCAN+rVV10 is usually too narrow, so it needn't be nearer the real one than the gap without.", "r²SCAN+rVV10 can choose the wrong magnetic order, or give one to a crystal that really has none."], "caution": "Some of these results are doubtful; see the notes after them.", "structure": {"cell": {"a": 9.74, "b": 14.305, "c": 16.805}, "sites": [["Rb", "8f", 0.25, 0.25, 0.25], ["Rb", "8h", 0, 0.1923, 0], ["Pt", "8g", 0.3271, 0, 0], ["Pt", "16n", 0.1634, 0, 0.1612], ["Np", "8i", 0, 0, 0.336], ["S", "16m", 0, 0.1104, 0.2021], ["S", "32p", 0.1952, 0.1135, 0.3998]], "relaxed_in": "r²SCAN+rVV10", "starting_structure": "a guess, made by putting other elements into another crystal's structure, and relaxing or resizing it with learned potentials"}, "values": {"refractive_index_at_long_wavelengths": 2.6, "electronic_permittivity": 6.74, "refractive_index_at_589_nm": 3.03, "refractive_index_at_589_nm_by_polarisation": {"along a": 3.32, "along b": 2.58, "along c": 3.15}, "birefringence_at_long_wavelengths": 0.301, "birefringence_at_589_nm": 0.74, "abbe_number": null, "onset_of_direct_absorption_at_1_per_μm_eV": 2.15, "onset_above_band_gap_eV": 0.09, "onset_of_direct_absorption_at_10_per_μm_eV": 2.43, "direct_absorption_at_589_nm_per_μm": 0.18, "efficiency_of_an_ideal_solar_cell_0.5_μm_thick_by_direct_absorption_percent": 19.0}, "ground_state": {"method": "r²SCAN+rVV10", "program": "dft", "energy_above_hull_meV_per_atom": 0, "magnetic_order": "antiferromagnetic"}, "notes_on_the_results": {"notes": ["Every transition is moved up by 0.97 eV, which makes the least direct gap 2.09 eV, as in HSE06. The band gap in HSE06 is 2.06 eV, and without phonons nothing is absorbed between the two.", "The transition across r²SCAN+rVV10's least direct gap, at a point near k = (0.36, 0.19, 1), is forbidden or nearly so: its Kane energy 2|p|²/m is under 0.01 eV. The first transition at that point whose mean Kane energy is 1 eV or more lies 2.41 eV higher.", "The polarisations' onsets lie close together: their spread, from where one reaches 1 per μm to where all do, is 0.04 eV.", "Up to 9 eV, the mean ε₂, smoothed by 0.1 eV, has peaks of 8.0 at 3.8 eV, 6.9 at 5.2 eV and 7.0 at 8.1 eV.", "Light of 589 nm lies above the direct gap, so the index there is the real part of a complex one, which we haven't tested and which can change fast with the wavelength. The mean index rises by 0.0152 from 656 to 486 nm, for an Abbe number of 134.0, which doesn't count, since the crystal absorbs at or near those wavelengths.", "Sunlight (AM1.5G) offers 13.2 mA/cm² above the band gap of 2.06 eV, of which a film 500 nm thick on a mirror, with no reflection at its front, absorbs 11.7. With only the radiative loss of a perfect absorber with that gap, a film's efficiency would be 19.0%."]}, "run_times": {"this_property": ["HSE06 single point with band energies, 2 runs (24 atoms, 3×3×3 k-mesh, bands at 8 k-points, spin-polarised): 7.3 to 8.6 min each on 32 vCPUs.", "PBEsol+U single point, 2 runs (24 atoms, 4 k-points, spin-polarised): 40 to 45 s each on 4 vCPUs (Intel Xeon).", "PBEsol+U search for the lowest filling of the orbitals (24 atoms, 4 k-points, spin-polarised, light settings): 3.1 min on 4 vCPUs (Intel Xeon).", "r²SCAN+rVV10 single point with independent-particle optics, 2 runs (24 atoms, 72 k-points, spin-polarised): 90 s (1 k-point for the optics, 90 empty bands) and 55 min (161 empty bands, k·p interpolation between the k-points) on 16 vCPUs.", "Together these used 24 vCPU-hours."]}}